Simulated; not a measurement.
{"material": "amorphous SiO₂/largely crystalline HfO₂ with an oxide layer of 75% P and 25% Ti", "family": "dipole layers between amorphous silica and largely crystalline hafnia", "design": {"dopant": "P", "codopant": "Ti", "share": 25}, "added_cations_1e14_per_cm2": {"P": 5.44, "Ti": 1.81}, "method": "Learned potentials made this structure. NEP89 quenched the two films, and PET-MAD relaxed them, and then, with every mass set to 25 u, melted the middle of the stack at 5000 K, held it at 3200 K for 4.5 ps, cooled it to 1400 K in 9 ps and then to 100 K, and relaxed it. r²SCAN at 500 eV (PAW, Γ point, dipole correction) then relaxed it for up to 12 steps, towards 0.12 eV/Å. Atoms tagged 0 stayed where the potentials put them, and those tagged 2 moved as one body. The undoped stacks' and crystalline oxides' values were calculated beforehand in the DFT code, with the same PAW files. A threshold shift is the vacuum step of a blank, which is the same stack with a layer of HfO₂, less this stack's. Each film's order is measured by the strongest Bragg peak of its outermost 12 cations, which is 1 in a perfect crystal. With only that many atoms, even a glass has a sizeable peak by chance. They are mostly atoms that are held during the melt, so either film can be less ordered nearer the layer. A cell counts only if a chain of bonds to oxygen joins the silica to the hafnia. By our own rule, a bond is within 1.25 times the sum of two covalent radii, or 3.1 Å for Ag, Cd, Hg, Tl, Pb, Bi and Po. This test wasn't applied to the blank's cells, or to those of the check against measurements. In trials with P alone, no chain of bonds joined the silica to the hafnia in 3 of 16 cells. The shift of such a cell is that of two separate faces with the oxide between them, and not of a bonded gate stack.", "check_against_measurements": "This method missed its check: for six elements, differences between mean shifts were 0.32 V off, where 0.25 was allowed and predicting no change gives 0.44. That supports a large change's direction, and not its size. The other quantities are unchecked. No measured shift was compared for P. Measured with Ti alone, in other stacks: about +0.25 V for 1 nm of its oxide (Maeng et al., Applied Physics Letters 96, 082905, 2010).", "limits": "There is no silicon channel, gate metal or fixed charge, and the layer was put at the interface by hand. The potentials have no explicit long-range electrostatics. PET-MAD's energies favour large dipoles more than r²SCAN's do, so it probably exaggerates differences between layers. The slab's free faces can set its gap. The melt's height is fixed by an assumed volume for each oxide, which the added thickness mostly repeats.", "zero_of_the_shifts": "The blank only adds HfO₂ to HfO₂, which should shift nothing, yet its vacuum step lies 0.26 ± 0.05 V from that of the stack with no layer, for an unknown cause. So the zero of these shifts is unsure by about that much, and those from the blank were mostly more negative than the measured ones.", "threshold_shift_of_all_cells_V": {"mean": -0.419, "standard_error": 0.09, "cells": 112, "mean_from_the_stack_with_no_layer": -0.178}, "r2SCAN": {"vacuum_step_hafnia_less_silica_eV": 0.148, "slab_gap_eV": 2.962, "highest_filled_state_shares": {"O": 0.93, "Si": 0.0, "Hf": 0.07, "P": 0.0, "Ti": 0.0}, "lowest_empty_state_shares": {"O": 0.2, "Si": 0.0, "Hf": 0.01, "P": 0.01, "Ti": 0.78}, "threshold_shift_V": -1.649, "largest_force_left_eV_per_angstrom": 1.196, "dopants": {"P": {"effective_coordination_number": 3.84, "oxygen_bond_angstrom": 1.526, "share_of_its_oxygens_on_Si": 0.48, "share_of_its_oxygens_on_Hf": 0.19}, "Ti": {"effective_coordination_number": 3.95, "oxygen_bond_angstrom": 1.843, "share_of_its_oxygens_on_Si": 0.14, "share_of_its_oxygens_on_Hf": 0.29}}, "strongest_Bragg_peak_of_the_outermost": {"Hf": 1.0, "Si": 0.39}, "fewest_bonds_to_cut_to_part_the_films": 6, "Si_O_Si_bridges": 42, "oxygens_on_one_Si": 13, "O_O_bonds": 0}, "structure_from_the_learned_potentials": {"cell_angstrom": [10.5, 10.5, 30.0], "elements": "O Si O O O O Si O O O Si O O O Si O O Si O Si O Si O O O Si O Si Si O Si Si O O O O Si O O O O O Si O O O O O Si Si Si Si O O O O O O O O Si O O Si Si Si O O Si O Si O O Hf O Hf Hf Hf Hf O Hf O Hf Hf O O Hf O Hf O Hf O Hf O O Hf O O O Hf O Hf O O O O O O O O O O Hf O O O O O O O O O O O Hf Hf Hf O Hf O O Hf O O O O Hf O Hf O Hf O O O O O O O O O O O O P Ti P P O P O O O O Ti O P O P O O O", "tags": "010100001001101001000101011101000010001111011110110101011011111010010011112211221221121212112222111112212221122121222111122212211112121112222121111111111111111111111111111", "positions_angstrom": [[2.121, 7.28, 5.232], [6.928, 8.776, 9.835], [10.264, 1.556, 7.967], [7.206, 8.306, 15.554], [2.691, 8.242, 7.722], [8.355, 8.876, 6.787], [4.831, 10.38, 6.116], [0.05, 10.174, 6.006], [10.338, 8.618, 15.794], [6.27, 8.581, 8.355], [0.687, 0.964, 6.744], [4.572, 0.873, 12.279], [1.428, 2.405, 9.869], [10.127, 7.461, 5.603], [5.918, 0.02, 12.358], [0.096, 8.623, 8.019], [5.405, 4.219, 6.382], [6.219, 5.758, 10.0], [1.073, 3.748, 7.572], [0.381, 2.865, 8.726], [3.674, 9.359, 5.538], [9.004, 4.739, 10.454], [3.021, 3.514, 5.709], [8.43, 9.441, 9.796], [0.8, 4.905, 5.248], [2.544, 0.186, 15.839], [10.032, 5.902, 14.479], [8.636, 0.349, 13.138], [0.868, 6.426, 5.816], [7.449, 4.699, 10.014], [1.425, 3.586, 5.997], [3.498, 0.993, 8.338], [4.831, 1.484, 5.642], [4.603, 10.494, 7.708], [1.938, 1.026, 12.045], [6.742, 6.724, 6.625], [9.913, 8.779, 6.557], [4.023, 2.496, 7.941], [3.222, 0.592, 9.862], [2.856, 0.36, 14.279], [10.166, 8.376, 11.427], [9.218, 4.596, 12.095], [6.857, 8.356, 6.869], [5.476, 5.551, 11.462], [4.057, 6.894, 13.096], [9.721, 3.61, 9.566], [6.896, 7.219, 10.273], [1.055, 6.288, 7.435], [5.579, 6.142, 12.972], [10.365, 5.224, 13.097], [1.317, 7.613, 8.325], [0.299, 6.999, 10.894], [0.813, 2.128, 5.594], [9.665, 6.174, 10.079], [2.126, 0.716, 7.486], [5.843, 9.47, 13.658], [0.631, 10.352, 10.008], [6.137, 9.443, 5.873], [9.49, 0.361, 11.8], [1.514, 7.313, 9.886], [3.2, 1.238, 13.02], [1.904, 3.121, 15.52], [7.193, 0.959, 12.744], [5.452, 5.758, 6.995], [9.777, 9.743, 10.666], [3.242, 7.932, 6.204], [4.287, 6.706, 6.389], [6.132, 9.678, 10.973], [4.372, 2.923, 6.398], [5.309, 5.519, 8.602], [1.749, 0.935, 10.455], [2.959, 5.08, 14.408], [5.217, 9.109, 18.491], [3.47, 8.013, 17.766], [2.52, 3.364, 22.747], [4.27, 4.778, 23.233], [5.556, 5.295, 16.282], [7.739, 5.471, 19.276], [4.269, 10.025, 23.246], [6.024, 5.89, 22.952], [5.995, 8.936, 20.43], [9.518, 3.36, 22.751], [0.769, 4.776, 23.233], [4.536, 5.664, 19.696], [8.324, 9.275, 13.559], [2.519, 0.638, 22.95], [9.606, 8.632, 20.521], [4.268, 8.652, 24.718], [2.373, 8.903, 20.641], [7.766, 3.403, 24.705], [4.411, 0.546, 18.852], [8.037, 2.014, 20.482], [9.52, 2.11, 24.334], [2.519, 8.612, 22.763], [4.266, 3.406, 24.703], [0.771, 10.024, 23.246], [4.182, 4.48, 21.233], [6.255, 6.879, 19.988], [5.985, 0.628, 20.032], [0.627, 5.813, 19.223], [10.056, 2.595, 16.151], [7.772, 4.776, 23.236], [0.769, 6.21, 24.763], [0.948, 7.507, 20.241], [4.27, 0.967, 24.763], [6.017, 3.366, 22.749], [6.017, 8.613, 22.763], [2.498, 4.893, 19.268], [7.812, 4.503, 21.123], [0.77, 0.966, 24.764], [0.772, 3.404, 24.703], [0.699, 4.74, 21.074], [2.52, 7.357, 24.342], [7.158, 5.425, 17.279], [7.775, 6.21, 24.766], [9.519, 0.633, 22.955], [6.022, 0.638, 22.952], [2.724, 9.776, 18.856], [5.999, 4.156, 19.318], [7.813, 9.441, 21.077], [0.665, 9.86, 21.142], [9.521, 5.888, 22.948], [9.518, 8.61, 22.761], [4.27, 6.211, 24.762], [6.211, 2.661, 20.66], [7.768, 10.024, 23.248], [6.02, 2.114, 24.333], [1.603, 7.057, 17.515], [2.397, 3.319, 20.592], [9.544, 4.394, 19.028], [9.394, 6.901, 17.193], [2.52, 2.114, 24.332], [3.942, 2.152, 19.99], [2.518, 5.89, 22.947], [4.506, 6.185, 17.742], [3.556, 7.428, 19.822], [9.61, 3.162, 20.671], [7.77, 0.965, 24.768], [9.521, 7.356, 24.342], [0.77, 8.651, 24.718], [6.022, 7.359, 24.344], [4.228, 9.716, 21.144], [7.765, 8.65, 24.719], [4.691, 3.499, 16.425], [5.308, 1.561, 14.918], [0.61, 4.825, 16.822], [5.693, 1.47, 17.482], [4.171, 6.95, 15.555], [9.123, 6.778, 19.94], [0.822, 6.127, 12.134], [1.368, 2.637, 17.951], [3.167, 2.864, 13.405], [0.904, 3.913, 13.387], [2.207, 3.776, 14.162], [0.324, 6.878, 16.066], [9.977, 1.056, 15.771], [7.034, 8.548, 14.088], [0.925, 0.565, 15.942], [3.222, 6.728, 14.403], [0.811, 2.162, 20.624], [5.795, 5.19, 14.214], [9.571, 1.11, 14.247], [2.973, 9.253, 16.273], [8.916, 8.695, 16.927], [9.226, 9.173, 18.586], [0.851, 3.353, 16.792], [8.939, 0.297, 16.501], [4.91, 1.974, 16.274], [6.798, 7.298, 13.186], [1.879, 7.323, 14.491], [3.455, 1.279, 16.696]]}, "structure_after_r2SCAN": {"cell_angstrom": [10.5, 10.5, 30.0], "elements": "O Si O O O O Si O O O Si O O O Si O O Si O Si O Si O O O Si O Si Si O Si Si O O O O Si O O O O O Si O O O O O Si Si Si Si O O O O O O O O Si O O Si Si Si O O Si O Si O O Hf O Hf Hf Hf Hf O Hf O Hf Hf O O Hf O Hf O Hf O Hf O O Hf O O O Hf O Hf O O O O O O O O O O Hf O O O O O O O O O O O Hf Hf Hf O Hf O O Hf O O O O Hf O Hf O Hf O O O O O O O O O O O O P Ti P P O P O O O O Ti O P O P O O O", "tags": "010100001001101001000101011101000010001111011110110101011011111010010011112211221221121212112222111112212221122121222111122212211112121112222121111111111111111111111111111", "positions_angstrom": [[2.121, 7.28, 5.232], [6.873, 8.647, 9.856], [10.264, 1.556, 7.967], [6.694, 7.91, 15.456], [2.691, 8.242, 7.722], [8.355, 8.876, 6.787], [4.831, 10.38, 6.116], [0.05, 10.174, 6.006], [9.692, 8.06, 15.788], [6.27, 8.581, 8.355], [0.687, 0.964, 6.744], [4.165, 0.342, 12.288], [1.34, 2.42, 9.941], [10.127, 7.461, 5.603], [5.563, -0.383, 12.344], [0.096, 8.623, 8.019], [5.405, 4.219, 6.382], [6.114, 5.64, 10.027], [1.073, 3.748, 7.572], [0.381, 2.865, 8.726], [3.674, 9.359, 5.538], [8.898, 4.682, 10.331], [3.021, 3.514, 5.709], [8.399, 9.235, 9.826], [0.8, 4.905, 5.248], [1.823, -0.494, 15.776], [9.757, 5.369, 14.362], [8.224, -0.145, 13.158], [0.868, 6.426, 5.816], [7.344, 4.604, 9.938], [1.425, 3.586, 5.997], [3.498, 0.993, 8.338], [4.831, 1.484, 5.642], [4.603, 10.494, 7.708], [1.85, 0.953, 12.123], [6.742, 6.724, 6.625], [9.913, 8.779, 6.557], [4.023, 2.496, 7.941], [3.128, 0.615, 9.845], [1.999, -0.254, 14.206], [10.201, 8.302, 11.47], [9.073, 4.349, 11.927], [6.857, 8.356, 6.869], [5.263, 5.243, 11.371], [3.681, 6.278, 13.104], [9.651, 3.648, 9.384], [6.733, 7.108, 10.339], [1.055, 6.288, 7.435], [5.213, 5.587, 12.958], [10.213, 4.897, 12.941], [1.317, 7.613, 8.325], [0.21, 6.897, 10.882], [0.813, 2.128, 5.594], [9.503, 6.172, 10.06], [2.126, 0.716, 7.486], [5.44, 8.886, 13.45], [0.484, 10.41, 10.114], [6.137, 9.443, 5.873], [9.13, 0.124, 11.884], [1.441, 7.218, 9.876], [2.973, 0.741, 13.351], [1.074, 2.776, 15.514], [6.778, 0.52, 12.94], [5.452, 5.758, 6.995], [9.698, 9.649, 10.733], [3.242, 7.932, 6.204], [4.287, 6.706, 6.389], [5.996, 9.543, 10.9], [4.372, 2.923, 6.398], [5.309, 5.519, 8.602], [1.686, 0.946, 10.552], [2.497, 4.638, 14.705], [4.464, 8.118, 18.437], [2.784, 7.134, 17.666], [1.537, 2.192, 22.682], [3.288, 3.607, 23.168], [4.876, 4.53, 16.165], [6.752, 4.411, 19.27], [3.287, 8.854, 23.181], [5.042, 4.719, 22.887], [5.017, 7.795, 20.413], [8.536, 2.189, 22.686], [-0.213, 3.604, 23.168], [3.532, 4.58, 19.55], [7.909, 8.731, 13.385], [1.537, -0.533, 22.885], [8.667, 7.597, 20.465], [3.286, 7.48, 24.653], [1.455, 7.841, 20.541], [6.783, 2.231, 24.64], [3.583, -0.451, 18.656], [7.011, 0.933, 20.413], [8.538, 0.938, 24.27], [1.536, 7.44, 22.698], [3.284, 2.235, 24.638], [-0.212, 8.852, 23.181], [3.301, 3.331, 21.118], [5.284, 5.779, 19.965], [4.942, -0.34, 19.997], [-0.428, 4.706, 19.299], [9.363, 1.938, 16.239], [6.789, 3.604, 23.171], [-0.213, 5.038, 24.698], [0.014, 6.472, 20.065], [3.288, -0.204, 24.698], [5.034, 2.194, 22.684], [5.035, 7.442, 22.698], [1.542, 3.974, 19.317], [6.787, 3.386, 21.066], [-0.212, -0.206, 24.699], [-0.21, 2.233, 24.638], [-0.316, 3.614, 21.018], [1.538, 6.185, 24.277], [6.39, 4.608, 17.25], [6.793, 5.038, 24.701], [8.537, -0.539, 22.89], [5.039, -0.533, 22.887], [1.916, 8.804, 18.836], [5.045, 3.122, 19.16], [6.831, 8.325, 21.004], [-0.271, 8.762, 21.078], [8.539, 4.717, 22.883], [8.536, 7.438, 22.696], [3.287, 5.04, 24.697], [5.195, 1.672, 20.59], [6.786, 8.852, 23.183], [5.038, 0.942, 24.268], [0.975, 6.383, 17.196], [1.436, 2.23, 20.467], [8.507, 3.286, 19.006], [8.607, 6.263, 16.985], [1.538, 0.943, 24.267], [2.943, 1.145, 19.721], [1.536, 4.719, 22.882], [3.61, 5.159, 17.569], [2.714, 6.433, 19.677], [8.603, 2.002, 20.606], [6.788, -0.207, 24.703], [8.539, 6.185, 24.277], [-0.212, 7.48, 24.653], [5.039, 6.188, 24.279], [3.288, 8.585, 21.127], [6.783, 7.479, 24.654], [4.276, 2.622, 16.222], [4.238, 0.674, 14.668], [-0.298, 4.162, 17.079], [4.912, 0.344, 17.15], [3.821, 6.483, 15.553], [8.182, 5.736, 19.815], [0.64, 5.9, 12.066], [0.694, 1.963, 17.936], [2.794, 2.4, 13.805], [0.768, 3.62, 13.194], [1.756, 3.351, 14.288], [-0.368, 6.311, 15.996], [9.347, 0.392, 15.899], [6.626, 8.032, 13.974], [0.264, -0.123, 16.149], [2.837, 6.266, 14.416], [-0.157, 1.082, 20.452], [5.327, 4.506, 14.112], [9.104, 0.455, 14.367], [2.503, 8.725, 16.355], [8.215, 8.051, 16.891], [8.407, 8.374, 18.608], [0.107, 2.743, 16.861], [8.25, -0.314, 16.588], [4.116, 1.12, 16.126], [6.448, 6.686, 13.247], [1.559, 6.968, 14.391], [2.626, 0.771, 16.534]]}, "notes_on_the_results": {"note": "This is one small cell. Its step scatters from cell to cell by 0.6 to 1.2 V, depending on the layer, so only the mean of many is a prediction. A state's shares are as the DFT code divides it among the atoms, and another division would give other shares. In 32 of the 112 cells in the mean, cutting 3 bonds or fewer would part the two films. The other 80 have a mean shift of −0.44 ± 0.11 V."}, "run_times": ["melt and quench of 2 cells with the learned potential PET-MAD, 64 runs (171 atoms): 2,286 to 6,537 s each on 4 vCPUs (AMD EPYC, Intel Xeon).", "r²SCAN relaxation, 127 runs (171 atoms): 95 to 1,172 s each on 16 vCPUs (AMD EPYC, Intel Xeon).", "HSE06 single point, 3 runs (171 atoms): 509 to 821 s each on 16 vCPUs (AMD EPYC, Intel Xeon)."]}